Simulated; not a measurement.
{"material": "amorphous Ta₁O₁.₅₂N₀.₆₅ on Si₃Ge", "family": "amorphous insulators on silicon, germanium and other cubic channels", "design": {"channel": "Si3Ge", "host": "Ta", "guest": null, "share": 0.4, "nitrogen": 0.3}, "what": "one periodic stack of amorphous Ta₁O₁.₅₂N₀.₆₅ and Si₃Ge(001), with two interfaces", "formula": "Ta36Ge24N28O64Si64", "method": "A stack is periodic, with two abrupt interfaces on Si₃Ge(001), and has no native oxide, interlayer, hydrogen or fixed charge. The insulator has just enough extra anions to take the electrons of the faces' cut bonds. The channel is an unstrained, ordered cell of eight atoms, and not a random alloy. The insulator was melted and quenched between the faces by the learned potential PET-MAD, with every mass set to 25 u, under restraints that keep the channel whole, its back bonds free of anions, the anions apart and the film unpolarised. Then r²SCAN relaxed it for up to about eight steps at one k-point, with the channel's inner planes held, and lined up the two sides by the potentials at their atoms. The insulator's edges are medians over 6 cells of the glass alone, which PET-MAD quenched and r²SCAN relaxed. They are from PBE0 with 1/ε∞ of exact exchange, in one snapshot of PET-MAD's zero-point and 300 K vibrations. The channel's edges are HSE06's at r²SCAN's lattice, with the valence edge raised as spin–orbit coupling raises r²SCAN's. The code is our DFT code, but for the channel's lattice and spin–orbit shift and the glass's ε∞, which are VASP's.", "check_against_measurements": {"summary": "This method failed its check, against internal photoemission from one group on 12 channels and photoemission from seven groups on silicon. Between channels, a change in the insulator's conduction edge over the channel's valence edge was 0.68 eV off (root mean square), where 0.5 was allowed and predicting no change gives 0.70. A change of insulator was 0.69 eV off for electrons, against 0.64, and 0.87 for holes, against 0.92. Without silica, both were about twice as far off as predicting no change. Against internal photoemission, the conduction edges of insulators other than silica lay 0.5 eV too low on silicon, on average, and 0.5 eV too high on germanium. Barriers for holes were 0.7 eV too high on average, and Al₂O₃'s and HfO₂'s on silicon 0.9 to 2.3 eV too high. Nine of the alloy channels weren't compared, SiGe among them. The channel's gap, which the barrier for electrons subtracts, is unchecked, as are the density, the permittivity and the bonds.", "properties": {}}, "caveats": ["The potential feels no long-range field, and it sets where the ions near the interface end up, and so the interface's dipole. Melting eight pairs again in r²SCAN moved their mean barriers by up to 0.7 eV, and the standard errors leave that out.", "A stack has a gap if r²SCAN gives it over 0.3 eV at its one k-point. The others are averaged in, and the mean is unsound if they are the majority.", "By our own rule, a cell is partly crystallised if its cations' strongest Bragg peak is over half a perfect crystal's. Glassy ones have 0.15 to 0.4 of it, and some lie between.", "The hybrid's gaps of these glasses can miss those of real films by about 2 eV either way. Silica's is 9.9 eV against a measured 8.9 (Afanas'ev and Stesmans, 2000)."], "against_photoemission": "This very pair wasn't compared. In the check's Ta₂O₅ on Si, the barrier for holes is 0.53 eV above one group's measured value. Nitrogen moves the valence edge, and this design may miss by another amount.", "this_stack": {"electron_barrier_ev": 0.543, "hole_barrier_ev": 2.352, "r2scan_gap_at_one_k_point_ev": 1.038}, "mean_of_all_stacks": {"electron_barrier_ev": 0.237, "hole_barrier_ev": 2.66, "percent_with_a_gap": 80.0}, "partly_crystallised": false, "strongest_bragg_peak_of_the_cations": 0.199, "mean_atom_of_the_channel_faces": {"bonds_to_insulator_anions": 2.062, "bonds_to_insulator_cations": 0.188, "bonds_along_the_face": 0.0, "share_with_under_four_bonds": 0.0}, "largest_force_left_ev_angstrom": 0.057, "quench_ps": 13.8, "structure_from_learned_potential": {"lattice_angstrom": [[10.99, 0.0, 0.0], [0.0, 10.99, 0.0], [0.0, 0.0, 32.838]], "sites_fractional": [["Si", 0.0363, 0.0232, 0.4293], ["Si", 0.2424, 0.2234, 0.4122], ["Si", 0.9663, 0.4808, 0.4163], ["Si", 0.2688, 0.7684, 0.4207], ["Si", 0.4671, 0.9876, 0.4174], ["Si", 0.7598, 0.2683, 0.4232], ["Si", 0.5416, 0.5142, 0.4215], ["Si", 0.7508, 0.7299, 0.4169], ["Ge", 0.1226, 0.3747, 0.3791], ["Si", 0.3721, 0.1165, 0.3702], ["Ge", 0.1222, 0.8747, 0.3802], ["Si", 0.3828, 0.6219, 0.3823], ["Ge", 0.6306, 0.3692, 0.376], ["Si", 0.8795, 0.1223, 0.3855], ["Ge", 0.6258, 0.8761, 0.3807], ["Si", 0.8713, 0.6195, 0.3722], ["Si", 0.9964, 0.246, 0.3373], ["Ge", 0.2427, 0.9921, 0.3323], ["Si", 0.0003, 0.7501, 0.3356], ["Ge", 0.2536, 0.5021, 0.3373], ["Si", 0.4997, 0.2491, 0.3343], ["Ge", 0.7544, 0.0021, 0.3382], ["Si", 0.5003, 0.749, 0.3372], ["Ge", 0.7474, 0.4962, 0.3316], ["Si", 0.1236, 0.1264, 0.2928], ["Si", 0.3764, 0.3736, 0.2928], ["Si", 0.1236, 0.6264, 0.2928], ["Si", 0.3764, 0.8736, 0.2928], ["Si", 0.6236, 0.1264, 0.2928], ["Si", 0.8764, 0.3736, 0.2928], ["Si", 0.6236, 0.6264, 0.2928], ["Si", 0.8764, 0.8736, 0.2928], ["Si", 0.9986, 0.0014, 0.2519], ["Si", 0.2514, 0.2486, 0.2519], ["Si", 0.9986, 0.5014, 0.2519], ["Si", 0.2514, 0.7486, 0.2519], ["Si", 0.4986, 0.0014, 0.2519], ["Si", 0.7514, 0.2486, 0.2519], ["Si", 0.4986, 0.5014, 0.2519], ["Si", 0.7514, 0.7486, 0.2519], ["Ge", 0.1236, 0.3736, 0.2101], ["Si", 0.3764, 0.1264, 0.2101], ["Ge", 0.1236, 0.8736, 0.2101], ["Si", 0.3764, 0.6264, 0.2101], ["Ge", 0.6236, 0.3736, 0.2101], ["Si", 0.8764, 0.1264, 0.2101], ["Ge", 0.6236, 0.8736, 0.2101], ["Si", 0.8764, 0.6264, 0.2101], ["Si", 0.9986, 0.2486, 0.1673], ["Ge", 0.2514, 0.0014, 0.1673], ["Si", 0.9986, 0.7486, 0.1673], ["Ge", 0.2514, 0.5014, 0.1673], ["Si", 0.4986, 0.2486, 0.1673], ["Ge", 0.7514, 0.0014, 0.1673], ["Si", 0.4986, 0.7486, 0.1673], ["Ge", 0.7514, 0.5014, 0.1673], ["Si", 0.1236, 0.1264, 0.1255], ["Si", 0.3764, 0.3736, 0.1255], ["Si", 0.1236, 0.6264, 0.1255], ["Si", 0.3764, 0.8736, 0.1255], ["Si", 0.6236, 0.1264, 0.1255], ["Si", 0.8764, 0.3736, 0.1255], ["Si", 0.6236, 0.6264, 0.1255], ["Si", 0.8764, 0.8736, 0.1255], ["Si", 0.9947, 0.0073, 0.0864], ["Si", 0.2381, 0.261, 0.0861], ["Si", 0.9968, 0.5063, 0.0819], ["Si", 0.2458, 0.7522, 0.0844], ["Si", 0.4902, 0.009, 0.0834], ["Si", 0.7511, 0.2487, 0.0859], ["Si", 0.4983, 0.4998, 0.0831], ["Si", 0.7439, 0.7559, 0.0849], ["Ge", 0.122, 0.3797, 0.0386], ["Si", 0.3552, 0.1391, 0.0449], ["Ge", 0.1155, 0.8796, 0.0448], ["Si", 0.3693, 0.6306, 0.0432], ["Ge", 0.6269, 0.3647, 0.0419], ["Si", 0.8938, 0.1489, 0.0458], ["Ge", 0.6154, 0.881, 0.0422], ["Si", 0.8721, 0.6404, 0.0423], ["Si", 0.0338, 0.2536, 0.9864], ["Ge", 0.2075, 0.0337, 0.0009], ["Si", 0.9743, 0.7859, 0.0015], ["Ge", 0.2743, 0.4923, 0.9943], ["Si", 0.4698, 0.2635, 0.0031], ["Ge", 0.7671, 0.0119, 0.0086], ["Si", 0.5072, 0.7328, 0.002], ["Ge", 0.7333, 0.5252, 0.0005], ["Ta", 0.4557, 0.8861, 0.4941], ["O", 0.8485, 0.5501, 0.6822], ["Ta", 0.5985, 0.5846, 0.4957], ["O", 0.3526, 0.7461, 0.8723], ["N", 0.7532, 0.5053, 0.9455], ["O", 0.6632, 0.2368, 0.46], ["O", 0.2489, 0.4645, 0.4837], ["O", 0.0107, 0.1678, 0.5848], ["N", 0.2399, 0.8032, 0.6192], ["Ta", 0.8654, 0.1083, 0.849], ["O", 0.4698, 0.9498, 0.9041], ["O", 0.8387, 0.5023, 0.5968], ["O", 0.3991, 0.0246, 0.705], ["Ta", 0.4957, 0.7765, 0.901], ["O", 0.9226, 0.7219, 0.5256], ["O", 0.6375, 0.6449, 0.5527], ["Ta", 0.1682, 0.3869, 0.9072], ["O", 0.8189, 0.0382, 0.5343], ["Ta", 0.4205, 0.1163, 0.5721], ["O", 0.2526, 0.0167, 0.9486], ["N", 0.5245, 0.4445, 0.4713], ["Ta", 0.6933, 0.9312, 0.541], ["N", 0.0048, 0.4539, 0.9027], ["N", 0.2792, 0.2435, 0.7975], ["O", 0.6122, 0.7309, 0.8603], ["O", 0.6409, 0.8457, 0.4954], ["O", 0.1451, 0.1944, 0.5169], ["O", 0.3117, 0.7844, 0.79], ["N", 0.4907, 0.0555, 0.4654], ["Ta", 0.205, 0.881, 0.569], ["O", 0.2445, 0.0104, 0.7733], ["O", 0.51, 0.3748, 0.8295], ["O", 0.1445, 0.1274, 0.4319], ["O", 0.794, 0.8073, 0.7703], ["Ta", 0.8365, 0.3732, 0.9163], ["O", 0.0245, 0.381, 0.6431], ["O", 0.7681, 0.8205, 0.5793], ["Ta", 0.5239, 0.4296, 0.9326], ["O", 0.6963, 0.0349, 0.8839], ["N", 0.2043, 0.526, 0.9429], ["Ta", 0.4036, 0.174, 0.6746], ["O", 0.061, 0.1074, 0.9931], ["O", 0.0562, 0.8208, 0.8099], ["O", 0.8393, 0.695, 0.8445], ["Ta", 0.1519, 0.783, 0.6661], ["O", 0.4478, 0.7663, 0.9584], ["O", 0.9078, 0.2408, 0.5077], ["O", 0.7776, 0.991, 0.8089], ["N", 0.4091, 0.2466, 0.5291], ["N", 0.3822, 0.8662, 0.438], ["O", 0.0596, 0.4194, 0.5313], ["Ta", 0.4872, 0.2375, 0.4765], ["Ta", 0.1793, 0.1181, 0.8189], ["Ta", 0.3503, 0.311, 0.844], ["Ta", 0.9494, 0.5409, 0.6424], ["O", 0.1219, 0.7005, 0.8757], ["Ta", 0.6781, 0.3739, 0.8208], ["N", 0.0071, 0.1345, 0.8177], ["O", 0.1796, 0.7227, 0.4597], ["O", 0.8855, 0.2143, 0.8934], ["Ta", 0.7931, 0.9256, 0.922], ["O", 0.7381, 0.2201, 0.8287], ["N", 0.0368, 0.9353, 0.5674], ["Ta", 0.6965, 0.9488, 0.7599], ["N", 0.4783, 0.1627, 0.6228], ["N", 0.4403, 0.6918, 0.5016], ["O", 0.3135, 0.9145, 0.5224], ["Ta", 0.2836, 0.6147, 0.5116], ["O", 0.9075, 0.3088, 0.9676], ["N", 0.5358, 0.9938, 0.5512], ["O", 0.6509, 0.1204, 0.7524], ["N", 0.2256, 0.1994, 0.8765], ["Ta", 0.8884, 0.8344, 0.8213], ["Ta", 0.1059, 0.2425, 0.6268], ["Ta", 0.7344, 0.6278, 0.891], ["O", 0.259, 0.8171, 0.7098], ["O", 0.7988, 0.9777, 0.7123], ["Ta", 0.2185, 0.8011, 0.8374], ["O", 0.6067, 0.6272, 0.9962], ["O", 0.2704, 0.042, 0.5858], ["N", 0.7822, 0.5131, 0.5134], ["O", 0.6811, 0.8004, 0.9261], ["N", 0.7592, 0.4716, 0.8645], ["Ta", 0.3178, 0.0575, 0.8978], ["O", 0.4561, 0.1635, 0.8791], ["N", 0.6923, 0.3943, 0.7641], ["O", 0.8218, 0.008, 0.6241], ["O", 0.4893, 0.1615, 0.9664], ["O", 0.0655, 0.7206, 0.9693], ["N", 0.869, 0.3724, 0.438], ["O", 0.2327, 0.4349, 0.8534], ["O", 0.8806, 0.8865, 0.9784], ["Ta", 0.6509, 0.2727, 0.7261], ["N", 0.8747, 0.7769, 0.4445], ["Ta", 0.8567, 0.0863, 0.6729], ["O", 0.5303, 0.8976, 0.7609], ["Ta", 0.2252, 0.3532, 0.5308], ["O", 0.2158, 0.3059, 0.5879], ["N", 0.6457, 0.6301, 0.4405], ["Ta", 0.9175, 0.4158, 0.496], ["O", 0.888, 0.6849, 0.9175], ["O", 0.1396, 0.2788, 0.9516], ["N", 0.4953, 0.2886, 0.704], ["O", 0.0029, 0.5393, 0.4616], ["O", 0.9404, 0.6988, 0.6079], ["Ta", 0.8058, 0.6272, 0.5593], ["Ta", 0.3535, 0.9109, 0.7477], ["O", 0.2396, 0.2167, 0.664], ["Ta", 0.0021, 0.786, 0.4794], ["N", 0.0189, 0.9707, 0.4801], ["Ta", 0.9978, 0.109, 0.5283], ["N", 0.6464, 0.3001, 0.9183], ["O", 0.3009, 0.5074, 0.5553], ["O", 0.0149, 0.1357, 0.669], ["O", 0.348, 0.2685, 0.4447], ["N", 0.4255, 0.4035, 0.983], ["O", 0.008, 0.8808, 0.6588], ["N", 0.2395, 0.9661, 0.8549], ["N", 0.7218, 0.0541, 0.9573], ["O", 0.1774, 0.7284, 0.538], ["Ta", 0.926, 0.8725, 0.6057], ["O", 0.3911, 0.3808, 0.9041], ["Ta", 0.0528, 0.6254, 0.9201], ["Ta", 0.5958, 0.1347, 0.9191], ["O", 0.0951, 0.625, 0.667], ["O", 0.5492, 0.5886, 0.9115], ["O", 0.7695, 0.2271, 0.6829], ["N", 0.9009, 0.9353, 0.8736]]}, "structure_after_r2scan": {"lattice_angstrom": [[10.99, 0.0, 0.0], [0.0, 10.99, 0.0], [0.0, 0.0, 32.838]], "sites_fractional": [["Si", 0.037, 0.027, 0.4276], ["Si", 0.2423, 0.2252, 0.4099], ["Si", 0.9681, 0.4836, 0.4156], ["Si", 0.2685, 0.7711, 0.419], ["Si", 0.4666, 0.9903, 0.4154], ["Si", 0.7617, 0.2713, 0.4225], ["Si", 0.5405, 0.5196, 0.4199], ["Si", 0.7513, 0.7339, 0.4167], ["Ge", 0.1233, 0.3784, 0.3787], ["Si", 0.3722, 0.1191, 0.3685], ["Ge", 0.1211, 0.8764, 0.3797], ["Si", 0.3823, 0.6242, 0.3818], ["Ge", 0.6313, 0.3726, 0.3758], ["Si", 0.8796, 0.1246, 0.3854], ["Ge", 0.627, 0.8798, 0.3806], ["Si", 0.8718, 0.6228, 0.3725], ["Si", 0.9969, 0.2474, 0.3371], ["Ge", 0.2428, 0.9926, 0.3315], ["Si", 0.0003, 0.7505, 0.3348], ["Ge", 0.2548, 0.5038, 0.3363], ["Si", 0.5012, 0.2509, 0.3334], ["Ge", 0.7563, 0.0045, 0.3374], ["Si", 0.5014, 0.7506, 0.3368], ["Ge", 0.7498, 0.4989, 0.3312], ["Si", 0.1236, 0.1264, 0.2928], ["Si", 0.3764, 0.3736, 0.2928], ["Si", 0.1236, 0.6264, 0.2928], ["Si", 0.3764, 0.8736, 0.2928], ["Si", 0.6236, 0.1264, 0.2928], ["Si", 0.8764, 0.3736, 0.2928], ["Si", 0.6236, 0.6264, 0.2928], ["Si", 0.8764, 0.8736, 0.2928], ["Si", 0.9986, 0.0014, 0.2519], ["Si", 0.2514, 0.2486, 0.2519], ["Si", 0.9986, 0.5014, 0.2519], ["Si", 0.2514, 0.7486, 0.2519], ["Si", 0.4986, 0.0014, 0.2519], ["Si", 0.7514, 0.2486, 0.2519], ["Si", 0.4986, 0.5014, 0.2519], ["Si", 0.7514, 0.7486, 0.2519], ["Ge", 0.1236, 0.3736, 0.2101], ["Si", 0.3764, 0.1264, 0.2101], ["Ge", 0.1236, 0.8736, 0.2101], ["Si", 0.3764, 0.6264, 0.2101], ["Ge", 0.6236, 0.3736, 0.2101], ["Si", 0.8764, 0.1264, 0.2101], ["Ge", 0.6236, 0.8736, 0.2101], ["Si", 0.8764, 0.6264, 0.2101], ["Si", 0.9986, 0.2486, 0.1673], ["Ge", 0.2514, 0.0014, 0.1673], ["Si", 0.9986, 0.7486, 0.1673], ["Ge", 0.2514, 0.5014, 0.1673], ["Si", 0.4986, 0.2486, 0.1673], ["Ge", 0.7514, 0.0014, 0.1673], ["Si", 0.4986, 0.7486, 0.1673], ["Ge", 0.7514, 0.5014, 0.1673], ["Si", 0.1236, 0.1264, 0.1255], ["Si", 0.3764, 0.3736, 0.1255], ["Si", 0.1236, 0.6264, 0.1255], ["Si", 0.3764, 0.8736, 0.1255], ["Si", 0.6236, 0.1264, 0.1255], ["Si", 0.8764, 0.3736, 0.1255], ["Si", 0.6236, 0.6264, 0.1255], ["Si", 0.8764, 0.8736, 0.1255], ["Si", 0.9989, 0.0044, 0.0862], ["Si", 0.2433, 0.2557, 0.0859], ["Si", 0.0016, 0.5022, 0.082], ["Si", 0.2503, 0.7474, 0.0845], ["Si", 0.4954, 0.0023, 0.0826], ["Si", 0.7545, 0.2453, 0.0858], ["Si", 0.5009, 0.4967, 0.0824], ["Si", 0.7464, 0.7529, 0.0848], ["Ge", 0.1289, 0.3756, 0.0384], ["Si", 0.3628, 0.1347, 0.0445], ["Ge", 0.1237, 0.8765, 0.045], ["Si", 0.3724, 0.6262, 0.0419], ["Ge", 0.6315, 0.3607, 0.041], ["Si", 0.8973, 0.146, 0.0451], ["Ge", 0.6213, 0.8728, 0.0396], ["Si", 0.8777, 0.6385, 0.0428], ["Si", 0.0335, 0.2418, 0.9907], ["Ge", 0.2167, 0.0284, 0.0013], ["Si", 0.9845, 0.7801, 0.0021], ["Ge", 0.2838, 0.4816, 0.9939], ["Si", 0.4764, 0.2576, 0.0016], ["Ge", 0.7758, 0.0047, 0.009], ["Si", 0.5122, 0.7226, 0.0004], ["Ge", 0.7409, 0.5225, 0.0014], ["Ta", 0.4505, 0.8918, 0.4924], ["O", 0.8451, 0.5221, 0.6791], ["Ta", 0.596, 0.5874, 0.4944], ["O", 0.3743, 0.7453, 0.8693], ["N", 0.7587, 0.5016, 0.9455], ["O", 0.6655, 0.2401, 0.4596], ["O", 0.2496, 0.4674, 0.4802], ["O", 0.0203, 0.1729, 0.5822], ["N", 0.2241, 0.8013, 0.6181], ["Ta", 0.885, 0.1067, 0.8487], ["O", 0.4895, 0.9505, 0.904], ["O", 0.8421, 0.503, 0.5934], ["O", 0.4052, 0.0266, 0.7011], ["Ta", 0.5152, 0.7748, 0.8998], ["O", 0.9126, 0.7353, 0.526], ["O", 0.6296, 0.6415, 0.5524], ["Ta", 0.1638, 0.3758, 0.9093], ["O", 0.8188, 0.0421, 0.5332], ["Ta", 0.4118, 0.1253, 0.5702], ["O", 0.2675, 0.0051, 0.9494], ["N", 0.523, 0.4489, 0.4696], ["Ta", 0.6871, 0.9418, 0.5391], ["N", 0.0091, 0.4549, 0.9026], ["N", 0.2944, 0.2477, 0.802], ["O", 0.6359, 0.7386, 0.8587], ["O", 0.6344, 0.8506, 0.4948], ["O", 0.1449, 0.1984, 0.5133], ["O", 0.3231, 0.7874, 0.7874], ["N", 0.4886, 0.0596, 0.4629], ["Ta", 0.1993, 0.8818, 0.5679], ["O", 0.2676, 0.0183, 0.7729], ["O", 0.5271, 0.3528, 0.8243], ["O", 0.1467, 0.1292, 0.4305], ["O", 0.8048, 0.8041, 0.7699], ["Ta", 0.8451, 0.3647, 0.9178], ["O", 0.0426, 0.3903, 0.636], ["O", 0.7536, 0.8281, 0.5778], ["Ta", 0.5579, 0.4409, 0.9373], ["O", 0.7175, 0.0346, 0.884], ["N", 0.2108, 0.5166, 0.9425], ["Ta", 0.4136, 0.1782, 0.6729], ["O", 0.0701, 0.0944, 0.9911], ["O", 0.0731, 0.8205, 0.8088], ["O", 0.8604, 0.6889, 0.8425], ["Ta", 0.1392, 0.7934, 0.6662], ["O", 0.4588, 0.7636, 0.9565], ["O", 0.9059, 0.2451, 0.5067], ["O", 0.7995, 0.99, 0.8073], ["N", 0.4102, 0.2532, 0.5256], ["N", 0.3796, 0.8713, 0.4362], ["O", 0.062, 0.4199, 0.5296], ["Ta", 0.488, 0.2409, 0.4736], ["Ta", 0.1992, 0.1187, 0.8205], ["Ta", 0.3707, 0.3085, 0.8498], ["Ta", 0.948, 0.5396, 0.6403], ["O", 0.1401, 0.7003, 0.876], ["Ta", 0.6935, 0.3687, 0.8191], ["N", 0.0271, 0.1343, 0.8179], ["O", 0.1804, 0.7246, 0.4583], ["O", 0.9074, 0.2113, 0.8935], ["Ta", 0.8119, 0.9209, 0.922], ["O", 0.7601, 0.2181, 0.8279], ["N", 0.0333, 0.9384, 0.5648], ["Ta", 0.7105, 0.9463, 0.7592], ["N", 0.4801, 0.1671, 0.6195], ["N", 0.4345, 0.6958, 0.4991], ["O", 0.3093, 0.9157, 0.5215], ["Ta", 0.2774, 0.6209, 0.5075], ["O", 0.9129, 0.3059, 0.9681], ["N", 0.5281, 0.004, 0.5489], ["O", 0.6656, 0.1195, 0.7527], ["N", 0.2429, 0.1958, 0.8804], ["Ta", 0.9052, 0.8315, 0.8202], ["Ta", 0.12, 0.2458, 0.6245], ["Ta", 0.7511, 0.6275, 0.8885], ["O", 0.251, 0.8312, 0.7082], ["O", 0.8141, 0.9744, 0.7123], ["Ta", 0.2355, 0.7989, 0.8367], ["O", 0.5972, 0.6028, 0.9912], ["O", 0.2674, 0.0398, 0.5858], ["N", 0.7826, 0.5217, 0.5113], ["O", 0.6957, 0.8014, 0.9268], ["N", 0.7676, 0.4681, 0.8643], ["Ta", 0.334, 0.0503, 0.8995], ["O", 0.4707, 0.1639, 0.8812], ["N", 0.7141, 0.3899, 0.7625], ["O", 0.8202, 0.0158, 0.622], ["O", 0.506, 0.1516, 0.9671], ["O", 0.0744, 0.7136, 0.9697], ["N", 0.8707, 0.3762, 0.4373], ["O", 0.2514, 0.429, 0.8603], ["O", 0.8935, 0.8812, 0.9789], ["Ta", 0.6707, 0.2683, 0.7247], ["N", 0.8764, 0.78, 0.4444], ["Ta", 0.8773, 0.0765, 0.6713], ["O", 0.5415, 0.8986, 0.7566], ["Ta", 0.2289, 0.3581, 0.5274], ["O", 0.2347, 0.2921, 0.5834], ["N", 0.6439, 0.6348, 0.4395], ["Ta", 0.9178, 0.4194, 0.495], ["O", 0.9001, 0.6828, 0.9169], ["O", 0.1405, 0.2736, 0.9548], ["N", 0.5151, 0.2854, 0.7018], ["O", 0.0055, 0.541, 0.4612], ["O", 0.9249, 0.7047, 0.6086], ["Ta", 0.7986, 0.6309, 0.558], ["Ta", 0.3631, 0.9124, 0.7452], ["O", 0.2534, 0.2354, 0.6629], ["Ta", 0.0019, 0.7921, 0.4799], ["N", 0.0195, 0.9753, 0.4785], ["Ta", 0.9994, 0.1143, 0.5266], ["N", 0.666, 0.2946, 0.9213], ["O", 0.2923, 0.5124, 0.5521], ["O", 0.0331, 0.1372, 0.665], ["O", 0.3488, 0.273, 0.4419], ["N", 0.4278, 0.392, 0.9796], ["O", 0.9941, 0.8921, 0.6562], ["N", 0.2584, 0.9633, 0.8547], ["N", 0.7386, 0.0487, 0.9572], ["O", 0.1675, 0.732, 0.5352], ["Ta", 0.9152, 0.8769, 0.6015], ["O", 0.4508, 0.4022, 0.8984], ["Ta", 0.0673, 0.623, 0.9198], ["Ta", 0.6134, 0.1297, 0.9198], ["O", 0.0786, 0.6371, 0.6681], ["O", 0.5724, 0.5986, 0.9101], ["O", 0.7902, 0.2162, 0.683], ["N", 0.918, 0.9313, 0.8725]]}, "definitions": "The barrier for holes is the channel's valence edge less the insulator's, and that for electrons is the insulator's conduction edge less the channel's. By our own rule, the glass's valence edge passes over one filled level for every 20 anions, which in oxides usually puts it 0.2 to 0.7 eV under the highest, and with nitrogen can put it further. Its conduction edge passes over up to as many empty levels that are spread over fewer than ten atoms.", "run_times": ["r²SCAN and HSE06 on the channel's crystal in our DFT code (8 atoms): 120 s on 16 vCPUs (Intel Xeon).", "melt, quench and vibrations of the glass with PET-MAD, 6 runs (98 atoms): 1,614 to 2,679 s each on 4 vCPUs (AMD EPYC).", "r²SCAN relaxation of the glass in our DFT code, 6 runs (98 atoms): 198 to 735 s each on 16 vCPUs (AMD EPYC, Intel Xeon).", "levels of the glass in our DFT code, once with HSE06 and twice with dielectric-dependent PBE0, 6 runs (98 atoms): 195 to 745 s each on 16 vCPUs (AMD EPYC, Intel Xeon).", "melt and quench of the insulator on the channel with PET-MAD, 10 runs (216 atoms): 876 to 1,719 s each on 16 vCPUs (AMD EPYC).", "r²SCAN relaxation of the stack in our DFT code, 10 runs (216 atoms): 180 to 550 s each on 16 vCPUs (AMD EPYC, Intel Xeon)."]}